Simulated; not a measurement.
{"formula": "HfTaW14", "space_group": "Cmmm", "property": "orbital make-up of the electronic states", "method": {"name": "r²SCAN, with Löwdin's projections of the states", "program": "our DFT code", "known_error": "In our tests on 61 crystals, our DFT code and VASP agreed within 0.05 eV on a centre and 1 point on a share nine times in ten, but another choice of orbitals often changes a share by 10 to 60% of itself, and typically moves a centre by 0.1 eV, or by 0.3 for an early metal's d and 0.7 for a metal's p."}, "notes": ["Our DFT code projects the states on free atoms' orbitals, made orthogonal by Löwdin's method, and our own script averages over energy, so counts and shares are approximate.", "A shell's centre is the mean energy of the middle 80% of its filled states, over all its element's atoms, and its marks are the means around their 10% and 90% points. Its count includes its share of the bonds, so a formally empty shell has one too.", "Energies are from the Fermi level, and states are counted down to −17 eV. A shell may have gaps between its marks, so its centre is a mean and needn't be a level. Weight in a distant band can pull a mark far out, and the centre too.", "Densities of states are of both spins, and are converged to about 5%, except beside narrow peaks and in dips. Those at the Fermi level are averaged over about 0.1 eV, so beside a steep edge they take in its tail.", "The rest of the states lies in shells that aren't named, such as most elements' outer s, or in no orbital, as between the atoms. Most metals' empty p shells aren't projected on, so their neighbours' counts and shares take in part of that weight.", "These states are calculated without spin–orbit coupling, which would split Hf 5d, Ta 5d and W 5d."], "structure": {"cell": {"a": 6.375, "b": 9.031, "c": 9.025}, "sites": [["Hf", "2a", 0, 0, 0], ["Ta", "2b", 0.5, 0, 0], ["W", "2c", 0.5, 0, 0.5], ["W", "2d", 0, 0, 0.5], ["W", "4e", 0.25, 0.25, 0], ["W", "4f", 0.25, 0.25, 0.5], ["W", "8n", 0, 0.2499, 0.2515], ["W", "8o", 0.2515, 0, 0.257]], "relaxed_in": "r²SCAN", "starting_structure": "a calculated one from the Alexandria database"}, "values": {"filled_shells": {"Hf 5d": {"electrons_per_atom": 3.2, "centre_eV": -2.41, "lower_mark_eV": -5.0, "upper_mark_eV": -0.7}, "Ta 5d": {"electrons_per_atom": 4.0, "centre_eV": -2.52, "lower_mark_eV": -4.8, "upper_mark_eV": -0.9}, "W 5d": {"electrons_per_atom": 4.9, "centre_eV": -2.87, "lower_mark_eV": -5.1, "upper_mark_eV": -1.0}}, "states_at_the_fermi_level_per_eV_per_atom": 0.35, "mean_states_per_eV_per_atom_in_ranges_from_the_fermi_level": {"−1.5 to 0 eV": 0.73, "−0.3 to 0 eV": 0.33, "0 to 0.3 eV": 0.38, "0 to 1.5 eV": 0.52}, "shares_at_the_fermi_level_percent": {"W 5d": 70, "Hf 5d": 4, "Ta 5d": 4, "the rest": 22}, "states_at_the_fermi_level_per_eV_per_atom_of_its_element": {"Hf 5d": 0.24, "Ta 5d": 0.24, "W 5d": 0.28}}, "ground_state": {"method": "r²SCAN", "program": "our DFT code", "energy_above_hull_meV_per_atom": 40, "magnetic_order": "none"}, "notes_on_the_results": {"notes": ["Within 1.5 eV of the Fermi level the density of states, per eV and atom and averaged over about 0.1 eV, is highest (1.35) at the lower end of that range. Within 1.5 eV of the Fermi level it is lowest (0.32) at −0.15 eV."]}, "run_times": {"this_property": ["Our DFT code, r²SCAN single point with density of states (16 atoms, 196 k-points, 1,352-point k-mesh for the density of states): 70 s on 16 vCPUs (Intel Xeon)."]}}